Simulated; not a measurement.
{"formula": "Ca6Mg3Zn", "space_group": "P2_1/m", "property": "electric field gradients and quadrupole couplings", "method": {"name": "r²SCAN", "program": "dft", "known_error": "In our tests on 74 crystals, 83 quadrupole couplings of various elements lay typically 10% from the measured ones, and within 25% four times in five, though small ones can be far off."}, "notes": ["The gradients are for atoms at rest. Vzz is the tensor's principal value of largest size. A coupling is the size of eQVzz/h, for the isotope's tabulated quadrupole moment Q (Stone, IAEA, INDC(NDS)-0833, 2021). A site's number counts its element's sites in the structure's order."], "caution": "Some of these results are doubtful; see the notes after them.", "structure": {"cell": {"a": 9.577, "b": 5.646, "c": 12.761, "beta": 111.28}, "sites": [["Ca", "2e", 0.0089, 0.25, 0.4151], ["Ca", "2e", 0.267, 0.25, -0.0002], ["Ca", "2e", 0.3634, 0.25, 0.345], ["Ca", "2e", 0.3829, 0.25, 0.6479], ["Ca", "2e", 0.6468, 0.25, 0.1695], ["Ca", "2e", 0.821, 0.25, 0.8467], ["Mg", "2e", 0.0767, 0.25, 0.7257], ["Mg", "2e", 0.7395, 0.25, 0.5395], ["Mg", "2e", 0.9765, 0.25, 0.1362], ["Zn", "2e", 0.5399, 0.25, 0.9094]], "relaxed_in": "r²SCAN", "starting_structure": "a calculated one from the Alexandria database"}, "values": {"sites": {"Ca1": {"Vzz_1e21_V_per_m2": 0.27, "asymmetry": 0.42, "isotope": "43Ca", "quadrupole_coupling_size_MHz": 0.263, "highest_NQR_line_MHz": 0.055}, "Ca2": {"Vzz_1e21_V_per_m2": 0.42, "asymmetry": 0.22, "isotope": "43Ca", "quadrupole_coupling_size_MHz": 0.417, "highest_NQR_line_MHz": 0.089}, "Ca3": {"Vzz_1e21_V_per_m2": -0.51, "asymmetry": 0.63, "isotope": "43Ca", "quadrupole_coupling_size_MHz": 0.5, "highest_NQR_line_MHz": 0.103}, "Ca4": {"Vzz_1e21_V_per_m2": -1.14, "asymmetry": 0.67, "isotope": "43Ca", "quadrupole_coupling_size_MHz": 1.12, "highest_NQR_line_MHz": 0.229}, "Ca5": {"Vzz_1e21_V_per_m2": 0.49, "asymmetry": 0.93, "isotope": "43Ca", "quadrupole_coupling_size_MHz": 0.486, "highest_NQR_line_MHz": 0.094}, "Ca6": {"Vzz_1e21_V_per_m2": -1.11, "asymmetry": 0.35, "isotope": "43Ca", "quadrupole_coupling_size_MHz": 1.09, "highest_NQR_line_MHz": 0.231}, "Mg1": {"Vzz_1e21_V_per_m2": 0.53, "asymmetry": 0.1, "isotope": "25Mg", "quadrupole_coupling_size_MHz": 2.56, "highest_NQR_line_MHz": 0.767}, "Mg2": {"Vzz_1e21_V_per_m2": -0.09, "asymmetry": 0.42, "isotope": "25Mg", "quadrupole_coupling_size_MHz": 0.417, "highest_NQR_line_MHz": 0.121}, "Mg3": {"Vzz_1e21_V_per_m2": 0.49, "asymmetry": 0.15, "isotope": "25Mg", "quadrupole_coupling_size_MHz": 2.38, "highest_NQR_line_MHz": 0.71}, "Zn": {"Vzz_1e21_V_per_m2": -1.24, "asymmetry": 0.45, "Vzz_axis": "along b", "isotope": "67Zn", "quadrupole_coupling_size_MHz": 3.67, "highest_NQR_line_MHz": 1.06}}}, "ground_state": {"method": "r²SCAN", "program": "dft", "energy_above_hull_meV_per_atom": 40, "magnetic_order": "none"}, "notes_on_the_results": {"notes": ["At Zn, a coarser mesh of k-points changes the gradient by 6%.", "At Ca1, Ca2, Ca3, Ca4, Ca5, Ca6, Mg1, Mg2 and Mg3, a coarser mesh of k-points may change the gradient by up to a quarter, or by 0.04 × 10²¹ V/m² where it is small.", "Where the asymmetry is near 1, Vzz's sign and axis say little."]}, "run_times": {"this_property": ["r²SCAN single point with electric field gradients, 2 runs (20 atoms): 20 s (144 k-points) and 59 s (320 k-points) on 16 vCPUs."]}}